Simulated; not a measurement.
{"formula": "Pb2MnAlS5", "space_group": "Cmc2_1", "property": "magnetic ground state among collinear orders", "method": {"name": "r²SCAN", "program": "dft", "known_error": "On insulators without a U in our tests, it told rightly whether a magnet has a net moment or is an antiferromagnet in 124 of 135, missed measured ordered moments by 0.4 μB on average, and gave an order to 9 of 22 that really have none. Its competing phases and elements may have used any of our builds. Put on one zero, their energies agreed within 0.13 meV per atom in nine of ten, but about one magnetic run in fifty ended in another state."}, "notes": ["The moments are spins alone, and a site's is that within a sphere whose radius is about 0.4 of its atom's shortest bond.", "A label such as S4 counts that element's sites, in the structure's order.", "The values with spin–orbit coupling rest on a further run, with no atom moved and the spins started along c. All the others leave it out.", "Without spin–orbit coupling, the gap in r²SCAN of a compound of Pb, Bi or Po can be far wider than the real one, as it is in PbTe and Bi₂Te₃."], "caution": "Some of these results are doubtful; see the notes after them.", "values": {"magnetic_order": "antiferromagnetic", "kind_of_order_is_decided_in_this_method": true, "net_moment_μB_per_formula_unit": 0.0, "site_moments_μB": {"Mn": [3.73, -3.73], "S4": [0.05, -0.05]}, "with_spin_orbit": {"sizes_of_spin_moments_μB": {"Mn": 3.72}}, "without_it_on_the_same_k_points": {"sizes_of_spin_moments_μB": {"Mn": 3.73}}, "list_of_orders": [{"order": "the ground state's order (spins opposed in all of the Mn–Mn pairs at 3.68 Å, half at 6.53 Å and half at 9.21 Å)", "energy_meV_per_magnetic_atom": -15.5}, {"order": "spins opposed in half of the Mn–Mn pairs at 3.68 Å, 3/4 at 6.53 Å and 3/4 at 9.21 Å", "energy_meV_per_magnetic_atom": -5.9}, {"order": "spins opposed in half of the Mn–Mn pairs at 3.68 Å, 3/4 at 6.53 Å and 1/4 at 9.21 Å", "energy_meV_per_magnetic_atom": -5.7}, {"order": "spins opposed in none of the Mn–Mn pairs at 3.68 Å, all at 6.53 Å and all at 9.21 Å", "energy_meV_per_magnetic_atom": -2.2}, {"order": "parallel spins", "energy_meV_per_magnetic_atom": 0}]}, "structure": {"cell": {"a": 3.682, "b": 18.029, "c": 12.267}, "sites": [["Pb", "4a", 0, 0.1137, 0], ["Pb", "4a", 0, 0.1166, 0.3484], ["Mn", "4a", 0, 0.2146, 0.7247], ["Al", "4a", 0, 0.4379, 0.1473], ["S", "4a", 0, 0.0408, 0.7507], ["S", "4a", 0, 0.2827, 0.3518], ["S", "4a", 0, 0.3151, 0.1021], ["S", "4a", 0, 0.3511, 0.6888], ["S", "4a", 0, 0.4961, 0.9874]], "relaxed_in": "r²SCAN", "starting_structure": "a calculated one from the Alexandria database"}, "ground_state": {"method": "r²SCAN", "program": "dft", "energy_above_hull_meV_per_atom": 35}, "notes_on_the_results": {"notes": ["By their coarse meshes of k-points, the list's energies can be several meV off.", "Spins are opposed in all of the Mn–Mn pairs at 3.68 Å. The spins form (110) layers 1.6 to 2.1 Å apart, two up and two down.", "This is the lowest state found from nine collinear starts. The list's distances and energies, per Mn, are from rougher runs with fewer k-points, on the structure relaxed from parallel spins. With the two compared states relaxed and with the full k-points, this state lies 16.1 meV per Mn below parallel spins. The list leaves out further states, from −0.2 up.", "The ground state's band edges weren't searched for again with spin–orbit coupling, so its gap with that may be too wide."]}}